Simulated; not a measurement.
{"formula": "Li2Pb3NpS6", "space_group": "C2/m", "property": "magnetic ground state among collinear orders", "method": {"name": "r²SCAN", "program": "dft", "known_error": "On compounds of Ce, Yb and the actinides in our tests, it told rightly whether a magnet has a net moment or is an antiferromagnet in 29 of 41, and gave moments to 30 of 43 that have no magnetic order."}, "notes": ["The moments are spins alone, and a site's is that within a sphere whose radius is about 0.4 of its atom's shortest bond.", "A label such as S2 counts that element's sites, in the structure's order.", "The values with spin–orbit coupling rest on a further run, with no atom moved and the spins started along c. All the others leave it out. A small change in an actinide's spin doesn't show that the coupling matters little.", "A partly filled 5f shell has several states in r²SCAN, and a calculation can end in one that is up to 0.1 eV per atom above the lowest, with another gap and another ranking of the magnetic orders.", "The moments on neptunium are the spins alone, without the orbital moment, which opposes the spin and is usually as large or larger. The real moments on neptunium, and their order, may be quite different, or they may vanish.", "r²SCAN puts the filled 5f levels of neptunium too high and the empty ones too low, so the real gap may be much wider than r²SCAN's.", "With spin–orbit coupling a gap in r²SCAN is usually too narrow, so it needn't be nearer the real one than the gap without."], "values": {"magnetic_order": "antiferromagnetic", "kind_of_order_is_decided_in_this_method": false, "net_moment_μB_per_formula_unit": 0.0, "site_moments_μB": {"Np": [2.96, -2.96], "S2": [0.03, -0.03]}, "with_spin_orbit": {"sizes_of_spin_moments_μB": {"Np": 2.8}}, "without_it_on_the_same_k_points": {"sizes_of_spin_moments_μB": {"Np": 2.96}}, "list_of_orders_from_another_structure_or_filling": null}, "structure": {"cell": {"a": 6.937, "b": 12.114, "c": 7.11, "beta": 107.77}, "sites": [["Li", "4g", 0, 0.1843, 0], ["Pb", "2c", 0, 0, 0.5], ["Pb", "4h", 0, 0.3328, 0.5], ["Np", "2b", 0, 0.5, 0], ["S", "4i", 0.2655, 0, 0.2451], ["S", "8j", 0.2381, 0.3407, 0.2172]], "relaxed_in": "r²SCAN", "starting_structure": "a calculated one from the Alexandria database"}, "ground_state": {"method": "r²SCAN", "program": "dft", "energy_above_hull_meV_per_atom": 15}, "notes_on_the_results": {"notes": ["The magnetic order is undecided, since the orders that were compared may have ended in different structures or states. The values are for the one that ends lowest. Spins are opposed in all of the Np–Np pairs at 6.94 Å and in half at 6.98 Å. The spins form alternating (110) layers, 5.8 Å apart. With its spins parallel, the net moment is 3.00 μB per formula unit, which counts the spin outside the spheres too.", "This is the lowest state found from seven collinear starts. The comparison of the orders puts this state 2.6 meV per Np below parallel spins.", "Parallel spins gain 167 meV per Np in a state that another run of the search reached, and that their final run lacks. The comparison of the orders is with that run, which has 50% of this state's k-points. Such a coarse mesh can put its energy several meV per magnetic atom off. So the difference isn't counted as a coupling of the spins, and parallel ones may lie lower still. Much of that gain may come from another filling of the f orbitals."]}}